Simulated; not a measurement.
{"formula": "InZrS2", "space_group": "P-3m1", "property": "orbital make-up of the electronic states", "method": {"name": "r²SCAN, with Löwdin's projections of the states", "program": "our DFT code", "known_error": "In our tests on 61 crystals, our DFT code and VASP agreed within 0.05 eV on a centre and 1 point on a share nine times in ten, but another choice of orbitals often changes a share by 10 to 60% of itself, and typically moves a centre by 0.1 eV, or by 0.3 for an early metal's d and 0.7 for a metal's p."}, "notes": ["Our DFT code projects the states on free atoms' orbitals, made orthogonal by Löwdin's method, and our own script averages over energy, so counts and shares are approximate.", "A shell's centre is the mean energy of the middle 80% of its filled states, over all its element's atoms, and its marks are the means around their 10% and 90% points. Its count includes its share of the bonds, so a formally empty shell has one too.", "Energies are from the Fermi level, and states are counted down to −17 eV. A shell may have gaps between its marks, so its centre is a mean and needn't be a level. Weight in a distant band can pull a mark far out, and the centre too.", "Densities of states are of both spins, and are converged to about 5%, except beside narrow peaks and in dips. Those at the Fermi level are averaged over about 0.1 eV, so beside a steep edge they take in its tail.", "The rest of the states lies in shells that aren't named, such as most elements' outer s, or in no orbital, as between the atoms. Most metals' empty p shells aren't projected on, so their neighbours' counts and shares take in part of that weight.", "These states are calculated without spin–orbit coupling, which would split In 5p."], "values": {"filled_shells": {"In 5s": {"electrons_per_atom": 1.7, "centre_eV": -4.24, "lower_mark_eV": -7.0, "upper_mark_eV": -2.3}, "In 5p": {"electrons_per_atom": 1.2, "centre_eV": null, "lower_mark_eV": null, "upper_mark_eV": -0.3}, "Zr 4d": {"electrons_per_atom": 2.8, "centre_eV": null, "lower_mark_eV": null, "upper_mark_eV": -0.6}, "S 3p": {"electrons_per_atom": 4.6, "centre_eV": -4.1, "lower_mark_eV": -5.8, "upper_mark_eV": -2.5}}, "states_at_the_fermi_level_per_eV_per_atom": 0.42, "mean_states_per_eV_per_atom_in_ranges_from_the_fermi_level": {"−1.5 to 0 eV": 0.17, "−0.3 to 0 eV": 0.35, "0 to 0.3 eV": 0.46, "0 to 1.5 eV": 0.55}, "shares_at_the_fermi_level_percent": {"Zr 4d": 46, "In 5p": 32, "S 3p": 11, "In 5s": 5, "the rest": 6}, "states_at_the_fermi_level_per_eV_per_atom_of_its_element": {"In 5s": 0.078, "In 5p": 0.54, "Zr 4d": 0.77, "S 3p": 0.096}}, "structure": {"cell": {"a": 3.604, "c": 8.301}, "sites": [["In", "1a", 0, 0, 0], ["Zr", "1b", 0, 0, 0.5], ["S", "2d", "1/3", "2/3", 0.3162]], "relaxed_in": "r²SCAN", "starting_structure": "a calculated one from the Alexandria database"}, "ground_state": {"method": "r²SCAN", "program": "our DFT code", "energy_above_hull_meV_per_atom": 37, "magnetic_order": "none"}, "notes_on_the_results": {"notes": ["Part of In 5p lies far down, among the s bands, which pull its lower mark down to −11.0 eV, and can pull its centre too, which comes out at −4.09 eV, so neither is given as a value.", "Part of Zr 4d lies far down, among the s bands, which pull its lower mark down to −10.7 eV, and can pull its centre too, which comes out at −4.26 eV, so neither is given as a value.", "Within 1.5 eV of the Fermi level the density of states, per eV and atom and averaged over about 0.1 eV, is highest (0.69) at +0.90 eV. Unaveraged, it is under 0.002, as in a gap or a very light band, from about −1.74 to −1.49 eV."]}, "run_times": {"this_property": ["Our DFT code, r²SCAN single point with density of states (4 atoms, 605 k-points, 3,528-point k-mesh for the density of states): 10 s on 4 vCPUs (AMD EPYC)."]}}